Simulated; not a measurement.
{"material": "amorphous SiO₂/largely crystalline HfO₂ with an oxide layer of 50% Eu and 50% Rb", "family": "dipole layers between amorphous silica and largely crystalline hafnia", "design": {"dopant": "Eu", "codopant": "Rb", "share": 50}, "added_cations_1e14_per_cm2": {"Eu": 3.63, "Rb": 3.63}, "method": "Learned potentials made this structure. NEP89 quenched the two films, and PET-MAD relaxed them, and then, with every mass set to 25 u, melted the middle of the stack at 5000 K, held it at 3200 K for 4.5 ps, cooled it to 1400 K in 9 ps and then to 100 K, and relaxed it. r²SCAN in VASP at 420 eV (PAW, Γ point, dipole correction) then relaxed it for up to 12 steps, towards 0.12 eV/Å. Atoms tagged 0 stayed where the potentials put them, and those tagged 2 moved as one body. A threshold shift is the vacuum step of a blank, which is the same stack with a layer of HfO₂, less this stack's. The learned potential is poor for open 4f shells, so it melted Y in place of Eu, and only the DFT relaxation tells the two apart. There Eu is trivalent, with its 4f electrons held in the core, so their levels are left out of the gap. Our DFT code has no PAW file of Eu, Gd or Yb with 4f in the core, so VASP calculated these cells. The undoped ones are our DFT code's.", "check_against_measurements": "This method missed its check: for six elements, differences between mean shifts were 0.32 V off, where 0.25 was allowed and predicting no change gives 0.44. That supports a large change's direction, and not its size. The other quantities are unchecked. No measured shift was compared for Eu. No measured shift was compared for Rb.", "limits": "There is no silicon channel, gate metal or fixed charge, and the layer was put at the interface by hand. The potentials have no explicit long-range electrostatics. PET-MAD's energies favour large dipoles more than r²SCAN's do, so it probably exaggerates differences between layers. The slab's free faces can set its gap. The melt's height is fixed by an assumed volume for each oxide, which the added thickness mostly repeats.", "note": "This is one small glass. Its step scatters from glass to glass by 0.6 to 1.2 V, depending on the layer, so only the mean of many is a prediction. A state's shares are of its weight inside VASP's PAW spheres, and another division would give other shares.", "zero_of_the_shifts": "The blank only adds HfO₂ to HfO₂, which should shift nothing, yet its vacuum step lies 0.26 ± 0.05 V from that of the stack with no layer, for an unknown cause. So the zero of these shifts is unsure by about that much, and those from the blank were mostly more negative than the measured ones.", "threshold_shift_of_all_cells_V": {"mean": -1.35, "standard_error": 0.097, "cells": 124, "mean_from_the_stack_with_no_layer": -1.085}, "r2SCAN": {"vacuum_step_hafnia_less_silica_eV": -0.835, "slab_gap_eV": 3.937, "highest_filled_state_shares": {"Si": 0.0, "O": 0.83, "Hf": 0.04, "Eu": 0.13, "Rb": 0.0}, "lowest_empty_state_shares": {"Si": 0.0, "O": 0.14, "Hf": 0.85, "Eu": 0.01, "Rb": 0.0}, "threshold_shift_V": -0.96, "largest_force_left_eV_per_angstrom": 0.26, "dopants": {"Eu": {"effective_coordination_number": 5.01, "oxygen_bond_angstrom": 2.258, "share_of_its_oxygens_on_Si": 0.21, "share_of_its_oxygens_on_Hf": 0.74}, "Rb": {"effective_coordination_number": 4.69, "oxygen_bond_angstrom": 2.869, "share_of_its_oxygens_on_Si": 0.35, "share_of_its_oxygens_on_Hf": 0.65}}, "Si_O_Si_bridges": 46, "oxygens_on_one_Si": 4, "O_O_bonds": 0}, "structure_from_the_learned_potentials": {"cell_angstrom": [10.5, 10.5, 29.0], "elements": "Si O O Si O O Si O O O O O O O O O O O Si Si O Si O O O O Si Si O O Si O O Si Si O Si O Si Si O O O O Si Si O O O O O O O Si Si O O O Si Si Si O O Si O O O Si O O O Si O O O O Hf O O O O Hf O O O O Hf O O O O O O Hf O Hf O O Hf O O O O Hf Hf Hf Hf Hf O Hf Hf Hf Hf O Hf Hf Hf O Hf O O O O Hf O Hf O O O O O O O O O O Hf O O Hf O Hf O O Eu Eu Eu O Rb Rb Rb O O Rb Eu O O O O O", "tags": "0010011010001101100100001001101110110010011110000110110111001001011101011112112111121122221212222122122211212111212211221112211122121222112221121111111111111111", "positions_angstrom": [[9.808, 4.388, 5.856], [6.827, 3.411, 7.649], [9.546, 7.034, 11.956], [0.954, 9.727, 6.303], [6.502, 7.398, 5.307], [4.928, 6.685, 9.708], [2.961, 4.472, 9.01], [2.878, 5.903, 8.211], [7.044, 0.353, 11.307], [0.759, 0.532, 5.317], [5.803, 4.938, 5.859], [9.678, 7.114, 7.311], [5.402, 5.474, 12.087], [1.953, 1.704, 11.519], [9.866, 4.404, 7.47], [3.106, 8.358, 9.096], [5.916, 2.777, 11.993], [4.779, 7.23, 7.144], [6.358, 0.833, 6.291], [8.654, 0.397, 11.031], [8.28, 4.0, 5.461], [10.03, 7.358, 5.748], [0.396, 3.266, 5.363], [7.738, 0.859, 7.19], [6.311, 4.408, 9.956], [0.888, 8.255, 5.622], [6.811, 3.658, 6.053], [9.451, 8.424, 12.856], [2.49, 9.727, 11.208], [4.859, 0.7, 7.007], [10.463, 4.274, 8.954], [3.201, 7.201, 11.556], [7.981, 4.316, 11.944], [3.263, 0.778, 7.441], [5.809, 3.337, 8.864], [3.306, 4.784, 10.591], [3.914, 7.117, 8.487], [10.159, 9.804, 7.325], [5.848, 1.421, 11.077], [6.037, 6.415, 6.502], [4.265, 3.652, 8.468], [10.497, 3.794, 12.452], [5.929, 1.87, 9.523], [1.519, 3.772, 8.884], [4.256, 6.03, 11.032], [0.844, 1.93, 6.168], [7.196, 6.24, 7.661], [6.655, 10.052, 5.31], [10.175, 5.834, 5.181], [9.124, 1.769, 11.82], [10.453, 5.676, 9.761], [2.39, 1.992, 6.731], [0.837, 7.96, 10.325], [2.92, 0.744, 10.725], [7.415, 8.677, 5.704], [9.405, 9.678, 11.766], [9.502, 3.37, 9.892], [3.091, 0.883, 9.084], [9.21, 0.554, 7.837], [8.287, 7.394, 8.079], [9.297, 3.407, 11.514], [6.299, 2.237, 5.446], [8.869, 8.301, 5.06], [2.383, 8.288, 10.56], [10.222, 1.77, 7.367], [8.666, 7.603, 9.618], [6.214, 0.734, 15.01], [6.418, 4.256, 11.555], [7.6, 8.695, 7.346], [9.016, 0.436, 9.45], [2.43, 9.941, 6.971], [9.996, 7.063, 10.408], [4.733, 5.238, 18.283], [3.463, 2.692, 16.729], [6.582, 3.667, 16.568], [6.275, 8.992, 23.929], [6.606, 4.296, 18.419], [2.224, 8.678, 16.433], [2.777, 8.995, 23.931], [0.963, 2.79, 18.151], [0.68, 8.456, 18.972], [0.788, 9.489, 15.272], [5.834, 2.392, 18.977], [4.522, 6.589, 21.926], [9.781, 5.83, 20.254], [9.788, 0.607, 19.988], [4.52, 2.591, 23.503], [9.773, 6.553, 23.888], [1.023, 9.314, 22.118], [2.773, 3.74, 23.94], [2.954, 2.558, 19.848], [6.271, 1.298, 23.874], [4.527, 8.04, 18.107], [2.774, 10.429, 22.397], [1.016, 1.343, 21.918], [6.275, 10.43, 22.401], [4.519, 1.339, 21.917], [6.764, 8.746, 16.63], [9.775, 10.433, 22.404], [9.775, 8.997, 23.935], [6.346, 5.334, 20.328], [4.524, 9.312, 22.112], [8.024, 1.342, 21.921], [4.525, 7.845, 23.507], [1.23, 1.475, 19.649], [6.248, 9.184, 18.407], [1.021, 2.591, 23.508], [1.728, 1.913, 16.374], [6.268, 3.74, 23.93], [1.137, 6.622, 19.749], [7.957, 6.714, 19.83], [7.844, 1.5, 19.682], [8.026, 7.846, 23.508], [6.179, 7.847, 19.983], [6.272, 5.18, 22.407], [2.772, 5.181, 22.413], [4.548, 6.679, 19.726], [1.374, 5.746, 18.041], [1.024, 7.847, 23.513], [9.772, 1.301, 23.878], [0.972, 3.118, 15.088], [2.854, 7.821, 19.894], [1.236, 0.299, 17.888], [9.774, 5.183, 22.414], [8.027, 6.591, 21.926], [9.751, 9.654, 18.347], [7.857, 0.425, 17.972], [6.257, 0.163, 20.271], [8.024, 4.065, 22.12], [8.028, 9.314, 22.115], [2.783, 5.352, 20.314], [2.774, 6.552, 23.884], [0.401, 8.411, 13.641], [2.769, 1.298, 23.868], [1.023, 4.067, 22.126], [6.277, 6.55, 23.878], [2.77, 9.106, 18.298], [4.514, 0.087, 18.118], [4.519, 4.062, 22.115], [8.022, 2.594, 23.508], [9.771, 3.742, 23.94], [4.46, 1.223, 19.83], [2.693, 0.038, 20.149], [1.02, 6.594, 21.93], [0.637, 1.824, 13.327], [2.808, 4.213, 18.368], [5.516, 1.836, 16.593], [8.18, 8.46, 13.804], [4.323, 9.663, 13.843], [1.411, 5.634, 13.733], [6.35, 6.343, 15.498], [2.061, 0.56, 14.881], [4.443, 0.73, 11.372], [9.691, 4.526, 16.858], [7.938, 10.038, 15.328], [8.344, 8.56, 19.125], [9.952, 0.478, 14.665], [8.272, 3.279, 19.159], [9.749, 9.073, 16.486], [7.699, 5.929, 18.056]]}, "structure_after_r2SCAN": {"cell_angstrom": [10.5, 10.5, 29.0], "elements": "Si O O Si O O Si O O O O O O O O O O O Si Si O Si O O O O Si Si O O Si O O Si Si O Si O Si Si O O O O Si Si O O O O O O O Si Si O O O Si Si Si O O Si O O O Si O O O Si O O O O Hf O O O O Hf O O O O Hf O O O O O O Hf O Hf O O Hf O O O O Hf Hf Hf Hf Hf O Hf Hf Hf Hf O Hf Hf Hf O Hf O O O O Hf O Hf O O O O O O O O O O Hf O O Hf O Hf O O Eu Eu Eu O Rb Rb Rb O O Rb Eu O O O O O", "tags": "0010011010001101100100001001101110110010011110000110110111001001011101011112112111121122221212222122122211212111212211221112211122121222112221121111111111111111", "positions_angstrom": [[9.808, 4.388, 5.856], [6.827, 3.411, 7.649], [9.624, 7.119, 11.98], [0.954, 9.727, 6.303], [6.502, 7.398, 5.307], [4.931, 6.685, 9.705], [2.954, 4.473, 9.019], [2.878, 5.903, 8.211], [7.145, 0.405, 11.335], [0.759, 0.532, 5.317], [5.803, 4.938, 5.859], [9.678, 7.114, 7.311], [5.376, 5.484, 12.096], [2.215, 1.882, 11.418], [9.866, 4.404, 7.47], [3.137, 8.381, 9.092], [5.842, 2.77, 11.977], [4.779, 7.23, 7.144], [6.358, 0.833, 6.291], [8.744, 0.454, 11.034], [8.28, 4.0, 5.461], [10.03, 7.358, 5.748], [0.396, 3.266, 5.363], [7.738, 0.859, 7.19], [6.294, 4.407, 9.968], [0.888, 8.255, 5.622], [6.811, 3.658, 6.053], [9.588, 8.53, 12.857], [2.414, 9.799, 11.172], [4.859, 0.7, 7.007], [10.452, 4.296, 8.957], [3.217, 7.265, 11.549], [7.936, 4.296, 11.961], [3.263, 0.778, 7.441], [5.812, 3.333, 8.872], [3.289, 4.825, 10.593], [3.914, 7.117, 8.487], [10.159, 9.804, 7.325], [5.892, 1.396, 11.084], [6.037, 6.415, 6.502], [4.265, 3.652, 8.468], [10.513, 3.979, 12.316], [5.951, 1.867, 9.531], [1.506, 3.778, 8.892], [4.249, 6.064, 11.038], [0.844, 1.93, 6.168], [7.196, 6.24, 7.661], [6.655, 10.052, 5.31], [10.175, 5.834, 5.181], [9.225, 1.835, 11.784], [10.453, 5.691, 9.769], [2.39, 1.992, 6.731], [0.861, 7.966, 10.27], [3.03, 0.747, 10.695], [7.415, 8.677, 5.704], [9.531, 9.733, 11.717], [9.431, 3.417, 9.85], [3.153, 0.872, 9.062], [9.21, 0.554, 7.837], [8.287, 7.394, 8.079], [9.283, 3.474, 11.48], [6.299, 2.237, 5.446], [8.869, 8.301, 5.06], [2.388, 8.339, 10.544], [10.222, 1.77, 7.367], [8.67, 7.596, 9.62], [6.376, 1.15, 14.784], [6.374, 4.25, 11.57], [7.6, 8.695, 7.346], [9.046, 0.459, 9.442], [2.43, 9.941, 6.971], [10.015, 7.085, 10.412], [4.988, 5.748, 18.14], [3.666, 3.1, 16.539], [6.872, 4.093, 16.456], [6.493, 9.486, 23.783], [6.828, 4.77, 18.293], [2.425, 9.057, 16.37], [2.995, 9.489, 23.785], [1.165, 3.191, 18.014], [0.868, 8.915, 18.894], [0.975, 9.759, 15.171], [6.041, 2.904, 18.909], [4.74, 7.084, 21.78], [9.991, 6.3, 20.13], [9.994, 1.077, 19.87], [4.738, 3.086, 23.357], [9.991, 7.048, 23.742], [1.242, 9.808, 21.972], [2.992, 4.234, 23.794], [3.156, 3.013, 19.708], [6.489, 1.793, 23.728], [4.731, 8.537, 18.043], [2.992, 10.923, 22.251], [1.234, 1.838, 21.772], [6.494, 10.924, 22.255], [4.738, 1.833, 21.771], [6.887, 9.203, 16.53], [9.993, 10.928, 22.258], [9.993, 9.491, 23.789], [6.576, 5.802, 20.185], [4.743, 9.806, 21.966], [8.242, 1.837, 21.775], [4.743, 8.34, 23.361], [1.452, 1.934, 19.547], [6.451, 9.656, 18.327], [1.239, 3.086, 23.362], [1.945, 2.262, 16.299], [6.486, 4.235, 23.784], [1.337, 7.083, 19.626], [8.176, 7.183, 19.699], [8.05, 1.981, 19.562], [8.244, 8.34, 23.362], [6.4, 8.306, 19.868], [6.49, 5.674, 22.261], [2.99, 5.675, 22.267], [4.764, 7.158, 19.607], [1.548, 6.233, 17.902], [1.242, 8.342, 23.367], [9.99, 1.795, 23.732], [1.128, 3.406, 15.0], [3.052, 8.282, 19.782], [1.473, 0.724, 17.819], [9.992, 5.678, 22.268], [8.245, 7.086, 21.78], [9.963, 10.122, 18.276], [8.064, 0.901, 17.857], [6.466, 0.636, 20.129], [8.242, 4.56, 21.974], [8.246, 9.809, 21.969], [2.998, 5.836, 20.169], [2.992, 7.047, 23.738], [0.54, 8.541, 13.634], [2.988, 1.793, 23.722], [1.241, 4.561, 21.98], [6.495, 7.044, 23.732], [2.968, 9.562, 18.222], [4.716, 0.564, 18.01], [4.737, 4.557, 21.969], [8.24, 3.088, 23.362], [9.989, 4.237, 23.794], [4.67, 1.703, 19.705], [2.917, 0.512, 20.036], [1.238, 7.089, 21.784], [0.875, 2.066, 13.212], [3.032, 4.689, 18.183], [5.752, 2.247, 16.467], [8.32, 8.626, 13.81], [4.512, 9.819, 14.089], [1.44, 5.834, 13.605], [6.693, 6.748, 15.37], [2.234, 0.858, 14.843], [4.548, 0.568, 11.325], [9.894, 4.904, 16.74], [8.114, 10.426, 15.175], [8.541, 9.018, 18.977], [10.166, 0.646, 14.4], [8.492, 3.735, 19.007], [9.972, 9.53, 16.425], [7.931, 6.387, 17.932]]}, "run_times": ["melt and quench of 2 cells with the learned potential PET-MAD, 64 runs (160 atoms): 1,997 to 6,272 s each on 4 vCPUs (AMD EPYC, Intel Xeon).", "r²SCAN relaxation in VASP, 124 runs (160 atoms): 859 to 5,820 s each on 16 vCPUs (AMD EPYC, Intel Xeon).", "HSE06 single point in VASP, 4 runs (160 atoms): 1,174 to 1,704 s each on 16 vCPUs (AMD EPYC).", "r²SCAN relaxation in VASP, with no result as it passed its time limit: 24,004 s on 16 vCPUs (AMD EPYC)."]}